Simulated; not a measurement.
{"formula": "Cr3Si", "space_group": "Pm-3n", "property": "magnetic moments under pressure", "method": {"name": "r²SCAN, from cells of slightly less and more volume with the shape and atoms relaxed, at 0 K", "program": "dft", "known_error": "In our tests of r²SCAN on three strongly magnetic metals, the net moment's fall with pressure was within 12% of the measured one in two of them, but three times too small in YFe₂, and in 29 crystals whose d ln m/d ln V was 1 or more, another meta-GGA found no magnetic order in half, and typically differed by a factor of two in the rest."}, "notes": ["r²SCAN can give V, Cr or Mn moments that are too large, or that the real metal lacks, and may then make it far too soft. In one test, on ten metals in which a third or more of the atoms were of those elements and had at least 1 μB, three bulk moduli were 24 to 43% below the measured ones, and the rest within 18%.", "The remaining notes are on the crystal's structure and ground state.", "r²SCAN can give a metal moments that are too large, or that the real one lacks, and can choose the wrong order."], "caution": "The crystal's structure or ground state is in some doubt; see the notes after the results.", "structure": {"cell": {"a": 4.509}, "sites": [["Cr", "6c", 0.25, 0, 0.5], ["Si", "2a", 0, 0, 0]], "relaxed_in": "r²SCAN", "starting_structure": "a measured one from the Crystallography Open Database"}, "values": {"log_moment_slope_with_log_volume": 10.9, "hydrostatic_bulk_modulus_GPa": 142}, "ground_state": {"method": "r²SCAN", "program": "dft", "energy_above_hull_meV_per_atom": 0, "magnetic_order": "antiferromagnetic"}, "notes_on_the_results": {"notes": ["With 2% less and more volume (steps of 0.02 in ln V), and the shape and atoms relaxed, in the same magnetic order, the pressure changes by +3.04 and −2.63 GPa, which is a bulk modulus of 142 GPa.", "The integral of the spin density's size, which is 0.88 μB per atom, changes by −23.74% when squeezed and by +20.00% when stretched, so d ln m/d ln V is 10.94.", "The remaining notes are on the crystal's structure and ground state.", "Learned potentials relaxed some other structures of this formula and put them higher, and DFT didn't calculate them, so one may still be lower.", "In its magnetic order, a distortion strains the crystal by up to 0.4%, which is averaged out in the structure that is given."]}, "run_times": {"this_property": ["r²SCAN relaxation in a fixed cell, 6 runs (8 atoms, 1,024 k-points, spin-polarised): from 33 s (1 step) to 87 s (3 steps) on 16 vCPUs (AMD EPYC), summing to 6.0 min."]}}